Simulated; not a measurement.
{"formula": "Y2Pd5Cu5", "space_group": "Pmmm", "property": "optical response and colour of a metal", "method": {"name": "r²SCAN", "program": "dft", "known_error": "In our tests on 21 metals, its reflectance near 633 nm missed the measured one by 4 percentage points in the median, but by 19 to 28 in copper, TiN and AuAl₂, and in an earlier test by 38 in VN."}, "notes": ["The spectrum is that of independent particles, without local fields or spin–orbit coupling. The free electrons' damping isn't calculated, but taken as 0.1 eV. The transitions between bands are smeared by 0.1 eV, and their lifetimes, which would smooth peaks and dips, are left out.", "A reflectance is a flat surface's at normal incidence, and the colour is that of its mirror reflection in daylight. They and ε are means over polarisations. The film is free-standing and has that mean ε, and the sunlight is AM1.5G. The sphere is far smaller than the wavelength, and a value for a range is a mean over photon energy.", "r²SCAN puts the filled d bands of Cu too high, so any transitions from them begin too low, in a true metal by some tenths of an eV.", "The lowest plasmon is taken as the first energy at which ε₁ rises through zero with an ε₂ under 2, or under 5 if that zero is sharp."], "caution": "The crystal's structure or ground state is in some doubt; see the notes after the results.", "structure": {"cell": {"a": 4.319, "b": 4.999, "c": 8.917}, "sites": [["Y", "1a", 0, 0, 0], ["Y", "1g", 0, 0.5, 0.5], ["Pd", "1d", 0.5, 0, 0.5], ["Pd", "2q", 0, 0, 0.3224], ["Pd", "2r", 0, 0.5, 0.1651], ["Cu", "1f", 0.5, 0.5, 0], ["Cu", "4v", 0.5, 0.2498, 0.2425]], "relaxed_in": "r²SCAN", "starting_structure": "a calculated one from the Alexandria database"}, "values": {"unscreened_plasma_energy_of_free_electrons_eV": 4.65, "least_unscreened_plasma_energy_over_polarisations_eV": 4.23, "polarisation_of_plasmon_and_onset": "along a", "lowest_plasmon_eV": null, "interband_onset_eV": null, "reflectance_percent": {"450 nm": 54, "550 nm": 58, "633 nm": 61, "650 nm": 61}, "permittivity_at_633_nm": {"ε1": -7.2, "ε2": 17}, "interband_ε2": {"0.5 eV": 77, "0.75 eV": 71, "1 eV": 38, "1.25 eV": 25, "1.5 eV": 20, "2 eV": 16, "3 eV": 11, "5 eV": 6.2}, "plasmonic_quality_−ε1/ε2_at_633_nm": 0.42, "colour_CIELAB": {"L*": 81, "a*": 1, "b*": 4, "C*": 4}, "sunlight_absorbed_by_an_opaque_piece_percent": 36, "daylight_through_a_10_nm_film_percent": 29, "width_of_hyperbolic_range_eV": 0.0, "absorption_of_a_small_sphere_in_water_um2_per_um3": {"400 to 700 nm": 19, "700 to 1350 nm": 5.2}, "mean_interband_ε2_from_800_to_2500_nm": 46}, "ground_state": {"method": "r²SCAN", "program": "dft", "energy_above_hull_meV_per_atom": 38, "magnetic_order": "none"}, "notes_on_the_results": {"notes": ["The free electrons' plasma energy is 4.65 eV (4.9 along a, 4.8 along b and 4.2 along c). The plasmon is given for light polarised along a, where the crystal conducts best. That polarisation's ε₁ first rises through zero at 6.85 eV, but with an ε₂ of 2.1 that is too damped to count as a plasmon. With such a loss a zero counts only if its width is under a fifth of its energy, and this one's width is 2.29 eV. That polarisation has no plasmon up to 24 eV.", "Up to 8 eV, the mean ε₂ of the transitions between bands has a local peak of 85 at 0.6 eV. For light polarised along a, the ε₂ of the transitions between bands is already over 1 at 0.3 eV, the lowest energy that is looked at, so no onset is given.", "At 633 nm, by axis, ε is −15 + 16i along a, −1.7 + 17i along b and −4.4 + 19i along c. Depending on the polarisation, it reflects 73% along a, 53% along b and 58% along c, a contrast of 20 points.", "The absorption of a small sphere of it in water has no strong, clear peak between 0.5 and 5 eV, but rises to 81 μm² per μm³ by 5 eV. The sphere's plasmon needs ε₁ near −3.5 and a small ε₂.", "From 6.86 eV to 7.26 eV, ε₁ is negative for one polarisation and positive for another, and that is the widest of several such stretches. But to count as hyperbolic it has to be larger in size than ε₂ in both, and no such range is 0.05 eV wide. Within that stretch it comes nearest at 7.00 eV, where ε is 0.14 + 2.3i along a, −1.3 + 3.1i along b and −1.4 + 3.1i along c.", "The remaining notes are on the crystal's structure and ground state.", "Learned potentials relaxed some other structures of this formula and put them higher, and DFT didn't calculate them, so one may still be lower."]}, "run_times": {"this_property": ["r²SCAN single point with independent-particle optics (12 atoms, 320 k-points, 160-point k-mesh for the optics, 199 bands, k·p interpolation between the k-points): 2.2 min on 4 vCPUs (AMD EPYC)."]}}